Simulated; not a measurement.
{"formula": "C9H20Cl2N2O5Pt", "space_group": "P-1", "property": "Bader charges", "method": {"name": "r²SCAN+rVV10, with Bader's analysis of the density", "program": "our DFT code", "known_error": "In our tests on over 100 crystals, our DFT code's and VASP's mean charges of an element differed by 0.01 e in the median, and by about 0.3 e at most, in perchlorates, where our DFT code's match a calculation with all the electrons."}, "notes": ["Sites are numbered by element in the order of the structure's list, and are given only where an element's atoms differ by 0.05 e or more.", "A Bader charge is not an oxidation state: in a salt it's usually smaller, and in an alloy it also counts how the atoms share the space.", "Our own script averages the atoms' charges, and gives any maximum of the density on a bond between two like atoms of a non-metal or metalloid to those atoms.", "The values leave out spin–orbit coupling.", "The remaining notes are on the crystal's structure and ground state.", "In a crystal of molecules, the gap in r²SCAN+rVV10 was typically 35 to 45% narrower than by G₀W₀ in our tests."], "structure": {"cell": {"a": 8.04, "b": 8.316, "c": 10.897, "alpha": 89.02, "beta": 79.42, "gamma": 83.83}, "sites": [["N", "2i", 0.0235, 0.3763, 0.3375], ["N", "2i", 0.2841, 0.1301, 0.3538], ["H", "2i", -0.0115, 0.6047, 0.755], ["H", "2i", 0.0499, 0.535, 0.6036], ["H", "2i", 0.0436, 0.7886, 0.5203], ["H", "2i", 0.0991, 0.9678, 0.3474], ["H", "2i", 0.0885, 0.8552, 0.9583], ["H", "2i", 0.1086, 0.357, 0.8572], ["H", "2i", 0.1361, 0.0976, 0.2177], ["H", "2i", 0.1393, 0.808, 0.6528], ["H", "2i", 0.1803, 0.1305, 0.5482], ["H", "2i", 0.2272, 0.8427, 0.0702], ["H", "2i", 0.3029, 0.9473, 0.4867], ["H", "2i", 0.3096, 0.7979, 0.9088], ["H", "2i", 0.2917, 0.305, 0.745], ["H", "2i", 0.3123, 0.4575, 0.5395], ["H", "2i", 0.3725, 0.4691, 0.9011], ["H", "2i", 0.403, 0.1239, 0.5101], ["H", "2i", 0.417, 0.9116, 0.28], ["H", "2i", 0.4261, 0.0779, 0.1735], ["H", "2i", 0.4621, 0.2736, 0.9257], ["H", "2i", 0.453, 0.9306, 0.7048], ["Pt", "2i", 0.2767, 0.3829, 0.332], ["C", "2i", 0.0221, 0.7862, 0.622], ["C", "2i", 0.1207, 0.0915, 0.3192], ["C", "2i", 0.2019, 0.1124, 0.8557], ["C", "2i", 0.215, 0.8727, 0.9745], ["C", "2i", 0.2342, 0.287, 0.8426], ["C", "2i", 0.2473, 0.3603, 0.0637], ["C", "2i", 0.292, 0.0795, 0.4839], ["C", "2i", 0.3406, 0.3476, 0.93], ["C", "2i", 0.4291, 0.0411, 0.2694], ["O", "2i", 0.0906, 0.3786, 0.0888], ["O", "2i", 0.1418, 0.0411, 0.7808], ["O", "2i", 0.2158, 0.4126, 0.516], ["O", "2i", 0.2452, 0.041, 0.9585], ["O", "2i", 0.35, 0.3507, 0.1434], ["Cl", "2i", 0.2438, 0.6608, 0.3031], ["Cl", "2i", 0.4328, 0.6206, 0.6602]], "relaxed_in": "r²SCAN+rVV10", "starting_structure": "a measured one from the Crystallography Open Database"}, "values": {"mean_charges_e": {"N": -1.05, "H": 0.14, "Pt": 1.35, "C": 0.53, "O": -1.17, "Cl": -0.51}, "charges_of_unlike_sites_e": {"N1": -1.09, "N2": -1.0, "H1": 0.51, "H2": 0.51, "H3": 0.06, "H4": 0.07, "H5": 0.08, "H6": 0.1, "H7": 0.07, "H8": 0.1, "H9": 0.09, "H10": 0.06, "H11": 0.04, "H12": 0.07, "H13": 0.07, "H14": 0.58, "H15": 0.08, "H16": 0.06, "H17": 0.06, "H18": 0.08, "H19": 0.04, "H20": 0.08, "C1": 0.3, "C2": 0.28, "C3": 1.61, "C4": 0.39, "C5": 0.0, "C6": 1.68, "C7": 0.27, "C8": 0.01, "C9": 0.24, "O1": -1.26, "O2": -1.25, "O3": -1.07, "O4": -1.15, "O5": -1.14}, "mean_basin_volumes_Å3": {"N": 9.5, "H": 5.5, "Pt": 13.3, "C": 7.7, "O": 15.6, "Cl": 31.0}}, "ground_state": {"method": "r²SCAN+rVV10", "program": "our DFT code", "energy_above_hull_meV_per_atom": 196, "magnetic_order": "none"}, "run_times": {"this_property": ["Our DFT code, r²SCAN+rVV10 single point with Bader charges (78 atoms, 60 k-points): 68 s on 16 vCPUs (Intel Xeon)."]}}